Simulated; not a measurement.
{"formula": "ScPO4", "space_group": "I4_1/amd", "property": "large polarons", "method": {"name": "r²SCAN, by Fröhlich's model and Feynman's solution of it, from the band masses, the Born charges and the vibrations at Γ", "program": "dft", "known_error": "In our tests on six simple semiconductors and halides, the electrons' coupling lay within 20% of the value that follows from measurements in five (listed by Devreese, arXiv:cond-mat/0004497) and was half of it in CuCl (whose measured phonon we took from memory), and holes, edges of d or f bands and compounds of Pb, Bi or Po weren't tested."}, "notes": ["Masses are in electron masses, at the polar phonons' energy from each band edge, and α is the Fröhlich coupling. The model leaves out short-range forces, which can trap a carrier whatever its α.", "Here k is in the reciprocal vectors of the cell that is given.", "The remaining notes are on the crystal's structure and ground state.", "The gap in r²SCAN is typically 20 to 30% too narrow, by our tests."], "caution": "Some of these results are doubtful; see the notes after them.", "values": {"electron_frohlich_coupling": null, "electron_polaron_binding_meV": null, "electron_polaron_mass_m_e": null, "hole_frohlich_coupling": 4.37, "hole_polaron_binding_meV": 383, "hole_polaron_mass_m_e": null, "mean_longitudinal_polar_phonon_meV": 81}, "structure": {"origin_choice": 2, "cell": {"a": 6.591, "c": 5.793}, "sites": [["Sc", "4a", 0, 0.75, 0.125], ["P", "4b", 0, 0.25, 0.375], ["O", "16h", 0, 0.0698, 0.2066]], "relaxed_in": "r²SCAN", "starting_structure": "a measured one from the Crystallography Open Database"}, "ground_state": {"method": "r²SCAN", "program": "dft", "energy_above_hull_meV_per_atom": 0, "magnetic_order": "none"}, "notes_on_the_results": {"notes": ["ε∞ is 3.55 and ε₀ is 11.0, and 1/ε∞ − 1/ε₀, as a mean over directions, is 0.191. The longitudinal polar modes that screen most lie between 51 and 146 meV.", "Electrons, at a point near k = (0.57, 0.43, 0.43): the conductivity mass is 5.6, and α uses ⟨√m⟩² = 6.7. Summed over the polar modes, α is 6.50, and with a mean phonon of 82 meV the length √(ħ/2mω) is 2.6 Å. The polaron is bound by 606 meV, and its mass is 91. With the band's anisotropy, the coupling is taken to add to the polaron's mass as α = 7.16 would in a round band. By direction and band, the masses run from about 4.2 to 26 or more, so one mass stands for them only roughly. The polaron's binding and mass are unsure, since so strongly coupled a carrier may well trap itself and hop, which a large polaron's model doesn't describe. None of these numbers for the electrons counts as a value, since in r²SCAN another valley, or a flat stretch of the band, lies within 0.05 eV of their edge, and the model leaves that out.", "Holes, at Γ: the conductivity mass is 2.6, and α uses ⟨√m⟩² = 3.1. Summed over the polar modes, α is 4.37, and with a mean phonon of 82 meV the length √(ħ/2mω) is 3.9 Å. The polaron is bound by 383 meV, and its mass is 14. With the band's anisotropy, the coupling is taken to add to the polaron's mass as α = 5.66 would in a round band. By direction and band, the masses run from about 1.7 to 11 or more, so one mass stands for them only roughly. The polaron's mass counts as no value, since at so strong a coupling it rises steeply with any error in α, and the carrier may trap itself."]}, "run_times": {"this_property": ["r²SCAN DFPT Γ-point phonons, permittivity and Born charges with their ground state (12 atoms, 72 k-points): 73 s on 16 vCPUs (Intel Xeon).", "r²SCAN single point with band energies (12 atoms, 72 k-points, bands at 204 k-points): 10 s on 16 vCPUs (AMD EPYC).", "r²SCAN single point with band energies, 2 runs (12 atoms, 72 k-points): 3 s (bands at 8 k-points) and 4 s (bands at 49 k-points) on 4 vCPUs (AMD EPYC).", "Together these used 23 vCPU-minutes."]}}